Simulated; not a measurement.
{"formula": "La2NiIr4Ga3", "space_group": "P-4m2", "property": "electric field gradients and quadrupole couplings", "method": {"name": "r²SCAN", "program": "our DFT code", "known_error": "These runs use our DFT code's usual PAW data, as the ground state did."}, "notes": ["The gradients are for atoms at rest. Vzz is the tensor's principal value of largest size. A coupling is the size of eQVzz/h, for the isotope's tabulated quadrupole moment Q (Stone, IAEA, INDC(NDS)-0833, 2021). A site's number counts its element's sites in the structure's order.", "Spin–orbit coupling is left out, which can move the gradients at and beside Ir. In our tests it moved some heavy elements' by next to nothing, and Bi's in Bi₂Se₃ by over half.", "The gradients are those of the magnetic state, whose order, uneven filling of the orbitals or slight distortion can give a site a gradient or an asymmetry that the structure's symmetry forbids. Where it makes a site's atoms differ, the largest is given. An NQR line leaves out the hyperfine field of that order, which would split it.", "The remaining notes are on the crystal's structure and ground state.", "r²SCAN can give a metal moments that are too large, or that the real one lacks, and can choose the wrong order."], "caution": "Some of these results are doubtful; see the notes after them.", "structure": {"cell": {"a": 4.245, "c": 10.249}, "sites": [["La", "2g", 0, 0.5, 0.252], ["Ni", "1a", 0, 0, 0], ["Ir", "1c", 0.5, 0.5, 0.5], ["Ir", "1d", 0, 0, 0.5], ["Ir", "2g", 0, 0.5, 0.8701], ["Ga", "1b", 0.5, 0.5, 0], ["Ga", "2g", 0, 0.5, 0.6267]], "relaxed_in": "r²SCAN", "starting_structure": "a calculated one from the Alexandria database"}, "values": {"sites": {"La": {"Vzz_1e21_V_per_m2": -1.56, "asymmetry": 0.67, "isotope": "139La", "quadrupole_coupling_size_MHz": 7.79, "highest_NQR_line_MHz": 1.59}, "Ni": {"Vzz_1e21_V_per_m2": 4.08, "asymmetry": 0.0, "isotope": "61Ni", "quadrupole_coupling_size_MHz": 16.0, "highest_NQR_line_MHz": 7.99}, "Ir1": {"Vzz_1e21_V_per_m2": 30.3, "asymmetry": 0.0, "Vzz_axis": "along c", "isotope": "191Ir", "quadrupole_coupling_size_MHz": 599, "highest_NQR_line_MHz": 299}, "Ir2": {"Vzz_1e21_V_per_m2": 27.7, "asymmetry": 0.0, "Vzz_axis": "along c", "isotope": "191Ir", "quadrupole_coupling_size_MHz": 547, "highest_NQR_line_MHz": 274}, "Ir3": {"Vzz_1e21_V_per_m2": -13.4, "asymmetry": 0.2, "Vzz_axis": "along c (towards a neighbouring Ga)", "isotope": "191Ir", "quadrupole_coupling_size_MHz": 265, "highest_NQR_line_MHz": 133}, "Ga1": {"Vzz_1e21_V_per_m2": -1.51, "asymmetry": 0.0, "isotope": "69Ga", "quadrupole_coupling_size_MHz": 6.26, "highest_NQR_line_MHz": 3.13}, "Ga2": {"Vzz_1e21_V_per_m2": -3.92, "asymmetry": 0.09, "isotope": "69Ga", "quadrupole_coupling_size_MHz": 16.2, "highest_NQR_line_MHz": 8.11}}}, "ground_state": {"method": "r²SCAN", "program": "our DFT code", "energy_above_hull_meV_per_atom": 66, "magnetic_order": "ferromagnetic", "kind_of_order_is_decided_in_this_method": false}, "notes_on_the_results": {"notes": ["By Löwdin's projections in our DFT code, Ir1's d orbitals hold 8.11 electrons, and dxy + dx²−y² − (dxz + dyz)/2 − dz² is −0.13, with z along the axis of Vzz; Ir2's d orbitals hold 8.11 electrons, and dxy + dx²−y² − (dxz + dyz)/2 − dz² is −0.14, with z along the axis of Vzz; Ir3's d orbitals hold 8.17 electrons, and dxy + dx²−y² − (dxz + dyz)/2 − dz² is +0.05, with z along the axis of Vzz. These counts move charge from anions to cations, so they compare only between sites with like neighbours, and to about 0.03 electron. A positive imbalance makes Vzz more positive, but uneven p orbitals, which aren't counted, often outweigh it.", "The gradient at Ir1, Ir2 and Ir3 is less sure than the known error says.", "The gradient at Ni is less sure than the known error says. In our repeats of gradients over 0.3 × 10²¹ V/m² that passed our other checks, our DFT code's and VASP's sizes differed by over a quarter at 17 of 48 sites of Ni, against 4% of the sites of most other elements.", "At La, Ni, Ga1 and Ga2, a coarser mesh of k-points may change the gradient by up to a quarter, or by 0.04 × 10²¹ V/m² where it is small.", "The remaining notes are on the crystal's structure and ground state.", "The magnetic order is undecided, since the lowest states are too close to rank with confidence."]}, "run_times": {"this_property": ["Our DFT code, r²SCAN single point with electric field gradients (10 atoms, 2,250 k-points, spin-polarised): 2.7 min on 16 vCPUs (Intel Xeon).", "Our DFT code, r²SCAN single point with electric field gradients on a coarser k-mesh as a check (10 atoms, 968 k-points, spin-polarised): 4.5 min on 4 vCPUs (Intel Xeon).", "Our DFT code, r²SCAN single point (10 atoms, 512 k-points, spin-polarised): 33 s on 16 vCPUs (AMD EPYC).", "Together these used 69 vCPU-minutes."]}}